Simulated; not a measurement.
{"formula": "NaOCN", "space_group": "R3m", "property": "effective masses", "method": {"name": "r²SCAN without spin–orbit coupling or phonons, as the bare bands' conductivity masses, averaged over each edge's carriers at 300 K", "program": "The DFT code and BoltzTraP2 26.3.1", "known_error": "We have no test on bands as narrow as its holes', whose masses depend strongly on the functional, and whose real carriers often hop as small polarons, while in our tests the electrons' masses of 12 semiconductors were 8% off HSE06's."}, "notes": ["A carrier's mass is the harmonic mean over directions.", "The distance to the next band is the least at one k-point, among the states within 0.1 eV of the edge.", "Coordinates of k are in the reciprocal axes of the conventional cell.", "The remaining notes are on the crystal's structure and ground state.", "A real form can lie above another if it is made at high pressure or temperature. DFT can also misrank two forms, as r²SCAN puts rutile above anatase, and hcp Co above bcc.", "The gap in r²SCAN is typically 20 to 30% too narrow, by our tests."], "caution": "The crystal's structure or ground state is in some doubt; see the notes after the results.", "structure": {"cell": {"a": 3.581, "c": 15.058}, "sites": [["Na", "3a", 0, 0, 0], ["C", "3a", 0, 0, 0.4961], ["O", "3a", 0, 0, 0.577], ["N", "3a", 0, 0, 0.4176]], "relaxed_in": "r²SCAN", "starting_structure": "a calculated one from the Materials Project"}, "values": {"electron_mass_mₑ": 0.64, "electron_masses_by_direction_mₑ": {"in the ab plane": 0.55, "along c": 0.99}, "electron_density_of_states_mass_mₑ": 0.66, "effective_density_of_conduction_states_at_300_K_per_cm3": 1.3e+19, "conduction_bottom_at": "Γ", "distance_to_the_next_conduction_band_eV": 3.59, "hole_mass_mₑ": 3.9, "hole_masses_by_direction_mₑ": {"in the ab plane": 3.8, "along c": 4.3}, "hole_density_of_states_mass_mₑ": 6.4, "effective_density_of_valence_states_at_300_K_per_cm3": 4e+20, "valence_top_at": "zone-boundary point k = (0, 0, 1.5)", "distance_to_the_next_valence_band_eV": 0.0}, "ground_state": {"method": "r²SCAN", "program": "dft", "energy_above_hull_meV_per_atom": 79, "magnetic_order": "none"}, "notes_on_the_results": {"notes": ["Two bands meet at the valence top.", "The remaining notes are on the crystal's structure and ground state.", "The crystal lies 79 meV per atom above another structure of this formula, one from our own calculations in space group R-3c."]}, "run_times": {"this_property": ["r²SCAN single point with band energies, 5 runs (4 atoms, 196 k-points): from 6 s (bands at 320 k-points) to 11 s (bands at 59 k-points) on 4 vCPUs, summing to 40 s.", "BoltzTraP2, band interpolation and Boltzmann transport (4 atoms, 3 bands, 320 irreducible k-points): 15 s on 4 vCPUs (AMD EPYC).", "Together these used 3.7 vCPU-minutes."]}}